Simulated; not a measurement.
{"formula": "Hf2V3Ni", "space_group": "R-3m", "property": "optical response and colour of a metal", "method": {"name": "r²SCAN", "program": "dft", "known_error": "In our tests on 21 metals, its reflectance near 633 nm missed the measured one by 4 percentage points in the median, but by 19 to 28 in copper, TiN and AuAl₂, and in an earlier test by 38 in VN."}, "notes": ["The spectrum is that of independent particles, without local fields or spin–orbit coupling. The free electrons' damping isn't calculated, but taken as 0.1 eV. The transitions between bands are smeared by 0.1 eV, and their lifetimes, which would smooth peaks and dips, are left out.", "A reflectance is a flat surface's at normal incidence, and the colour is that of its mirror reflection in daylight. They and ε are means over polarisations. The film is free-standing and has that mean ε, and the sunlight is AM1.5G. The sphere is far smaller than the wavelength, and a value for a range is a mean over photon energy. The dip is the lowest clear local minimum from 390 to 750 nm, and its place is only rough.", "The lowest plasmon is taken as the first energy at which ε₁ rises through zero with an ε₂ under 2, or under 5 if that zero is sharp. The strongest peak of energy loss can lie far higher. Over 8 eV ε₁ often grazes zero, so the plasmon can be many eV wide, and another zero could have counted. Its energy hasn't been tested against measurement."], "values": {"unscreened_plasma_energy_of_free_electrons_eV": 3.26, "least_unscreened_plasma_energy_over_polarisations_eV": 2.78, "polarisation_of_plasmon_and_onset": "across c", "lowest_plasmon_eV": 19.7, "interband_onset_eV": null, "reflectance_percent": {"450 nm": 51, "550 nm": 62, "633 nm": 65, "650 nm": 65}, "permittivity_at_633_nm": {"ε1": -8.4, "ε2": 27}, "dip_in_reflectance": {"wavelength_nm": 430, "reflectance_percent": 50}, "interband_ε2": {"0.5 eV": 89, "0.75 eV": 73, "1 eV": 49, "1.25 eV": 46, "1.5 eV": 37, "2 eV": 26, "3 eV": 16, "5 eV": 8.8}, "plasmonic_quality_−ε1/ε2_at_633_nm": 0.31, "colour_CIELAB": {"L*": 82, "a*": 1, "b*": 9, "C*": 9}, "sunlight_absorbed_by_an_opaque_piece_percent": 36, "daylight_through_a_10_nm_film_percent": 21, "width_of_hyperbolic_range_eV": 0.0, "absorption_of_a_small_sphere_in_water_um2_per_um3": {"400 to 700 nm": 14, "700 to 1350 nm": 3.5}, "mean_interband_ε2_from_800_to_2500_nm": 58}, "structure": {"cell": {"a": 5.02, "c": 12.794}, "sites": [["Hf", "6c", 0, 0, 0.3738], ["V", "9d", 0.5, 0, 0.5], ["Ni", "3a", 0, 0, 0]], "relaxed_in": "r²SCAN", "starting_structure": "a calculated one from the Alexandria database"}, "ground_state": {"method": "r²SCAN", "program": "dft", "energy_above_hull_meV_per_atom": 1, "magnetic_order": "none"}, "notes_on_the_results": {"notes": ["The free electrons' plasma energy is 3.26 eV (3.5 across c and 2.8 along c). The plasmon is given for light polarised across c, where the crystal conducts best. That polarisation's ε₁ first rises through zero at 0.47 eV, but with an ε₂ of 96 that is too damped to count as a plasmon. The lowest zero that is sharp, or has little loss, is the plasmon at 19.70 eV.", "For light polarised across c, the ε₂ of the transitions between bands is already over 1 at 0.3 eV, the lowest energy that is looked at, so no onset is given. A clear window, in which it stays under 1 just above the plasmon, is looked for only where the plasmon lies under 5 eV.", "The absorption of a small sphere of it in water has no strong, clear peak between 0.5 and 5 eV, but rises to 61 μm² per μm³ by 5 eV. The sphere's plasmon needs ε₁ near −3.5 and a small ε₂.", "From 2.63 eV to 3.21 eV, ε₁ is negative for one polarisation and positive for another, and that is the widest of several such stretches. But to count as hyperbolic it has to be larger in size than ε₂ in both, and no such range is 0.05 eV wide. Within that stretch it comes nearest at 3.04 eV, where ε is 3.2 + 18i across c and −4.6 + 14i along c."]}, "run_times": {"this_property": ["r²SCAN single point with independent-particle optics (6 atoms, 9×9×9 k-mesh, 59 empty bands): 19 min on 4 vCPUs (AMD EPYC)."]}}